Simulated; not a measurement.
{"formula": "Ba2MnTaO6", "space_group": "I4/mmm", "property": "orbital make-up of the electronic states", "method": {"name": "r²SCAN+U (U = 1.7 eV on Mn), with Löwdin's projections of the states", "program": "our DFT code", "known_error": "In our tests on eleven compounds of Cr to Ni, VASP's U, which acts on other orbitals than our DFT code's, gave the d states 1 to 9 points more of the valence edge, in one made the lowest empty state another band's, and moved the d states' centre up by up to 0.4 eV and the anion's p down by up to 0.6 in the five where those were compared, while another choice of orbitals often changes a share by 10 to 60% of itself."}, "notes": ["Our DFT code projects the states on free atoms' orbitals, made orthogonal by Löwdin's method, and our own script averages over energy, so counts and shares are approximate.", "A shell's centre is the mean energy of the middle 80% of its filled states, over all its element's atoms, and its marks are the means around their 10% and 90% points. Its count includes its share of the bonds, so a formally empty shell has one too.", "What a shell has below the lowest energy that is counted, as in the 2s bands of N, O and F, is left out, so its count can be short.", "Energies are from the valence-band top, and states are counted down to −12 eV, or −17 for Ba 5p. A shell may have gaps between its marks, so its centre is a mean and needn't be a level. Weight in a distant band can pull a mark far out, and the centre too.", "The U lowers the filled states of the shell that it acts on and raises the empty ones, so these figures depend on its size.", "The shares of the highest filled and the lowest empty state are means over any states that are degenerate with them. Those within 0.3 eV can differ, since a flatter band nearby can outweigh that state.", "The rest of the states lies in shells that aren't named, such as most elements' outer s, or in no orbital, as between the atoms. Most metals' empty p shells aren't projected on, so their neighbours' counts and shares take in part of that weight.", "The empty d shell of Ba is projected on for the shares, and not for the counts.", "The d shell of Ba is wide enough to take in part of the neighbours' states, so its weight in the filled states can be too high.", "These states are calculated without spin–orbit coupling, which would split Ba 5p and Ta 5d.", "The remaining notes are on the crystal's structure and ground state.", "In our tests on oxides, the gap in r²SCAN with a U missed measured ones by 0.5 eV on average, and was about as often too wide as too narrow.", "r²SCAN+U can choose the wrong magnetic order, or give one to a crystal that really has none.", "With a U, an order of the d orbitals can distort a crystal far more than it really does."], "caution": "The crystal's structure or ground state is in some doubt; see the notes after the results.", "structure": {"cell": {"a": 5.591, "c": 8.615}, "sites": [["Ba", "4d", 0, 0.5, 0.25], ["Mn", "2a", 0, 0, 0], ["Ta", "2b", 0, 0, 0.5], ["O", "4e", 0, 0, 0.2711], ["O", "8h", 0.2462, 0.2462, 0]], "relaxed_in": "r²SCAN+U (U = 1.7 eV on Mn)", "starting_structure": "a calculated one from the Materials Project"}, "values": {"filled_shells": {"Ba 5p": {"electrons_per_atom": 5.9, "centre_eV": -11.05, "lower_mark_eV": -11.4, "upper_mark_eV": -9.5}, "Mn 3d": {"electrons_per_atom": 4.9, "centre_eV": -3.86, "lower_mark_eV": -5.5, "upper_mark_eV": -1.2}, "Ta 5d": {"electrons_per_atom": 2.4, "centre_eV": -4.21, "lower_mark_eV": -6.4, "upper_mark_eV": -2.9}, "O 2p": {"electrons_per_atom": 5.1, "centre_eV": -2.82, "lower_mark_eV": -5.2, "upper_mark_eV": -1.2}}, "shares_within_0.3_eV_of_the_valence_band_top_percent": {"O 2p": 63, "Mn 3d": 31, "Ta 5d": 1, "the rest": 4}, "shares_within_0.3_eV_of_the_conduction_band_bottom_percent": {"Mn 3d": 60, "O 2p": 22, "Ta 5d": 7, "the rest": 11}, "shares_of_the_highest_filled_state_percent": {"O 2p": 66, "Mn 3d": 30, "the rest": 3}, "shares_of_the_lowest_empty_state_percent": {"Mn 3d": 63, "O 2p": 17, "Ta 5d": 8, "Ba 5d": 1, "the rest": 12}}, "ground_state": {"method": "r²SCAN+U", "program": "our DFT code", "energy_above_hull_meV_per_atom": 2, "magnetic_order": "antiferromagnetic"}, "notes_on_the_results": {"notes": ["The highest energy at which Ba 5p holds most of the states is −10.71 eV, and the next band begins 4.30 eV above that.", "The remaining notes are on the crystal's structure and ground state.", "The crystal's relaxation began in space group Fm-3m with 10 atoms in the primitive cell, and didn't keep that symmetry.", "In rougher runs, whose k-points may differ, another magnetic order lies only 1.8 meV per Mn above the one that is given, and has a gap in r²SCAN+U that is about 0.9 eV wider.", "The electrons with a U may settle in several states, and this is the lowest that a search found in this cell."]}, "run_times": {"this_property": ["Our DFT code, r²SCAN+U single point with density of states, 2 runs (20 atoms, 100 k-points, 700-point k-mesh for the density of states, spin-polarised): 3.2 to 3.4 min each on 16 vCPUs (Intel Xeon).", "Of these, the runs added for the analysis of the shells (methods run: r²SCAN+U) used 52 vCPU-minutes.", "Of these, the runs added for the analysis of the band edges (methods run: r²SCAN+U) used 54 vCPU-minutes.", "A calculation may also rest on runs that weren't added for it."]}}